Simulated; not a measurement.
{"formula": "LaAuAs2", "space_group": "P4/nmm", "property": "Bader charges", "method": {"name": "r²SCAN, with Bader's analysis of the density", "program": "our DFT code", "known_error": "In our tests on over 100 crystals, our DFT code's and VASP's mean charges of an element differed by 0.01 e in the median, and by about 0.3 e at most, in perchlorates, where our DFT code's match a calculation with all the electrons."}, "notes": ["Sites are numbered by element in the order of the structure's list, and are given only where an element's atoms differ by 0.05 e or more.", "A Bader charge is not an oxidation state: in a salt it's usually smaller, and in an alloy it also counts how the atoms share the space.", "Our own script averages the atoms' charges, and gives any maximum of the density on a bond between two like atoms of a non-metal or metalloid to those atoms.", "Electrons between the atoms, as in an electride, count as an atom's unless the density has a maximum there.", "The values leave out spin–orbit coupling."], "caution": "The crystal's structure or ground state is in some doubt; see the notes after the results.", "values": {"mean_charges_e": {"La": 1.62, "Au": -0.29, "As": -0.66}, "charges_of_unlike_sites_e": {"As1": -0.63, "As2": -0.7}, "mean_basin_volumes_Å3": {"La": 21.2, "Au": 20.1, "As": 24.5}}, "structure": {"origin_choice": 2, "cell": {"a": 4.135, "c": 10.547}, "sites": [["La", "2c", 0.25, 0.25, 0.2661], ["Au", "2a", 0.75, 0.25, 0], ["As", "2b", 0.75, 0.25, 0.5], ["As", "2c", 0.25, 0.25, 0.8286]], "relaxed_in": "r²SCAN", "starting_structure": "a calculated one from the Alexandria database"}, "ground_state": {"method": "r²SCAN", "program": "our DFT code", "energy_above_hull_meV_per_atom": 34, "magnetic_order": "none"}, "notes_on_the_results": {"notes": ["The remaining notes are on the crystal's structure and ground state.", "Another structure of this formula, one built by analogy with a form of PrAuAs₂, in space group Pbcm, lies 28 meV per atom below the crystal."]}, "run_times": {"this_property": ["Our DFT code, r²SCAN single point with Bader charges (8 atoms, 486 k-points): 24 s on 4 vCPUs (Intel Xeon)."]}}